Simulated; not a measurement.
{"formula": "Cd2Sn2SbAs3", "space_group": "C2", "property": "Seebeck coefficient against doping and temperature", "of": {"carriers": "electrons"}, "method": {"name": "Boltzmann equation at a constant relaxation time, on r²SCAN's bands with spin–orbit coupling and without rVV10", "program": "The DFT code and BoltzTraP2 26.3.1", "known_error": "In our tests on six undoped semimetals at 300 K, it had the wrong sign in four, and missed the measured coefficients by 9 to 177 μV/K. In later tests with the DFT code on ScAs and WSi₂, whose bands overlap by over 1 eV, it had the right signs, and missed their small coefficients by up to 7 μV/K. In our tests on 18 doped crystals with gaps under 1 eV in r²SCAN, it missed 76 measured coefficients by 24 μV/K in the median, and nine in ten by under 100."}, "notes": ["BoltzTraP2 interpolated the bands from 296 k-points that symmetry leaves distinct, and misses further points near the edges by about 3 meV.", "The undoped values hang on the gap, and the coefficient above all on the assumption that electrons and holes have the same relaxation time.", "Each mass is that of one parabolic band with as many electrons and the same conductivity or Seebeck coefficient. Those are of the electrons alone, and count the undoped crystal's own among them.", "The values without an axis are for grains of all orientations side by side. In so low a symmetry the axes are the conductivity's principal ones, which are found anew at each doping and temperature.", "While one sign of carrier conducts, the coefficient depends on how the relaxation time changes with energy, and not on its length. The second set of values has scattering in proportion to the density of states, which in doped crystals missed measurements by more, nearly always falling short, and sometimes had the wrong sign.", "Doping only moves the Fermi level in the static crystal's bands, which is crude at 10²¹ per cm³. Phonon drag and polarons are left out, and whether the crystal can be so doped or so heated isn't calculated."], "caution": "Some of these results are doubtful; see the notes after them.", "structure": {"cell": {"a": 13.642, "b": 6.202, "c": 6.239, "beta": 116.67}, "sites": [["Cd", "4c", 0.1316, 0, 0.8689], ["Sn", "4c", 0.1278, 0.4765, 0.3875], ["Sb", "2a", 0, 0.7406, 0], ["As", "2b", 0, 0.2362, 0.5], ["As", "4c", 0.2498, 0.7349, 0.7432]], "relaxed_in": "r²SCAN+rVV10", "starting_structure": "a calculated one from the Open Quantum Materials Database"}, "values": {"net_doping_per_cm3": [1e+18, 1e+19, 1e+20, 1e+21], "seebeck_coefficient_microvolt_per_K": {"300 K": [-88, -38, null, null], "600 K": [-72, -76, null, null], "900 K": [-63, -100, null, null]}, "seebeck_coefficient_with_scattering_by_density_of_states_microvolt_per_K": {"300 K": [-51, 1, null, null], "600 K": [-50, -4, null, null], "900 K": [-41, -15, null, null]}, "seebeck_coefficient_by_axis_microvolt_per_K": {"best conducting": {"300 K": [-81, -36, null, null], "600 K": [-67, -72, null, null], "900 K": [-57, -94, null, null]}, "second": {"300 K": [-93, -39, null, null], "600 K": [-75, -78, null, null], "900 K": [-67, -103, null, null]}, "third": {"300 K": [-93, -39, null, null], "600 K": [-77, -78, null, null], "900 K": [-68, -104, null, null]}}, "conductivity_over_relaxation_time_1e18_per_ohm_m_s": {"300 K": [0.67, 3.2, null, null], "600 K": [1.3, 3.1, null, null], "900 K": [2.3, 3.2, null, null]}, "conductivity_over_relaxation_time_by_axis_1e18_per_ohm_m_s": {"best conducting": {"300 K": [0.89, 3.7, null, null], "600 K": [1.6, 3.6, null, null], "900 K": [2.8, 3.8, null, null]}, "second": {"300 K": [0.59, 3.1, null, null], "600 K": [1.2, 2.9, null, null], "900 K": [2.2, 3.1, null, null]}, "third": {"300 K": [0.54, 2.8, null, null], "600 K": [1.1, 2.7, null, null], "900 K": [2.0, 2.8, null, null]}}, "undoped_seebeck_coefficient_microvolt_per_K": {"300 K": -76, "600 K": -60, "900 K": -56}, "undoped_seebeck_coefficient_with_scattering_by_density_of_states_microvolt_per_K": {"300 K": -93, "600 K": -58, "900 K": -44}, "undoped_seebeck_coefficient_by_axis_microvolt_per_K": {"best conducting": {"300 K": -74, "600 K": -55, "900 K": -49}, "second": {"300 K": -77, "600 K": -62, "900 K": -59}, "third": {"300 K": -77, "600 K": -64, "900 K": -61}}, "undoped_conductivity_over_relaxation_time_1e18_per_ohm_m_s": {"300 K": 0.41, "600 K": 1.2, "900 K": 2.2}, "undoped_conductivity_over_relaxation_time_by_axis_1e18_per_ohm_m_s": {"best conducting": {"300 K": 0.55, "600 K": 1.5, "900 K": 2.7}, "second": {"300 K": 0.35, "600 K": 1.1, "900 K": 2.1}, "third": {"300 K": 0.32, "600 K": 1.0, "900 K": 1.9}}, "undoped_carriers_of_each_sign_per_cm3": {"300 K": 5.7e+17, "600 K": 2.4e+18, "900 K": 6.2e+18}, "fermi_level_above_the_conduction_band_bottom_eV": {"300 K": [0.08, 0.28, null, null], "600 K": [0.12, 0.26, null, null], "900 K": [0.17, 0.25, null, null]}, "conductivity_mass_in_electron_masses": {"300 K": [0.049, 0.088, null, null], "600 K": [0.067, 0.093, null, null], "900 K": [0.093, 0.11, null, null]}, "seebeck_mass_in_electron_masses": {"300 K": [0.039, 0.058, null, null], "600 K": [0.047, 0.063, null, null], "900 K": [0.067, 0.082, null, null]}, "highest_power_factor_over_relaxation_time_1e10_W_per_m_K2_s": {"300 K": 0.77, "600 K": 4.6, "900 K": 13}, "doping_at_that_power_factor_per_cm3": {"300 K": 4e+19, "600 K": 5e+19, "900 K": 7e+19}, "seebeck_coefficient_at_that_power_factor_microvolt_per_K": {"300 K": -31, "600 K": -72, "900 K": -113}, "gap_of_these_bands_eV": 0.02}, "ground_state": {"method": "r²SCAN+rVV10", "program": "dft", "energy_above_hull_meV_per_atom": 11, "magnetic_order": "none"}, "notes_on_the_results": {"notes": ["The undoped crystal's own electrons and holes change the coefficient by 10 μV/K or more up to 10¹⁸ per cm³ at 300 K, up to 10¹⁸ at 600 K and up to 10¹⁹ at 900 K, and the second set's often at heavier doping and lower temperature too. Those values hang on the gap, and on giving electrons and holes the same relaxation time. r²SCAN usually makes a gap too narrow. HSE06 gives these bands a gap of 0.11 eV.", "The bands have a gap of 0.02 eV, against a gap or overlap of under 0.05 eV without spin–orbit coupling. A narrow gap or an overlap can change much with the method, and these results with it.", "Within 0.3 eV of their bottom, the conduction bands have minima at Γ (one valley).", "If the real crystal has a gap, even HSE06 may leave it too narrow or closed, since the structure was relaxed without one, which can move the bonds that set it.", "A null Seebeck coefficient at one doping is where the Fermi level would lie over 0.5 eV beyond the gap, which wasn't calculated.", "The highest power factor is sought among the dopings of 10¹⁷ to 10²¹ per cm³ that give the coefficient the carriers' own sign, and leave the Fermi level within 0.5 eV of the gap. At 300, 600 and 900 K it is still rising at one of those limits. At 300 and 600 K its coefficient is under 100 μV/K in size, so the carriers' own conduction of heat would leave a poor thermoelectric.", "The remaining notes are on the crystal's structure and ground state.", "The ground state's bands, in r²SCAN+rVV10, touch or overlap only slightly, and that functional can close a real gap."]}, "run_times": {"this_property": ["r²SCAN single point, 2 runs (8 atoms): 6 s (36 k-points) and 32 s (384 k-points) on 4 vCPUs (AMD EPYC 9R45).", "r²SCAN single point with band energies, 4 runs (8 atoms, 200 k-points): from 17 s (bands at 7 k-points) to 73 s (bands at 261 k-points) on 4 vCPUs, summing to 2.7 min.", "r²SCAN+SOC single point with band energies, 4 runs (8 atoms, 245 k-points): from 46 s (bands at 26 k-points) to 1.7 min (bands at 144 k-points) on 16 vCPUs (AMD EPYC), summing to 5.0 min.", "BoltzTraP2, band interpolation and Boltzmann transport (8 atoms, 10 bands, 296 irreducible k-points): 21 s on 4 vCPUs (Intel Xeon).", "BoltzTraP2, band interpolation and search for valleys (8 atoms, 10 bands, 296 irreducible k-points): 18 s on 4 vCPUs (Intel Xeon).", "Together these used 96 vCPU-minutes."]}}